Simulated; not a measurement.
{"formula": "La2ZrO5", "space_group": "Pnma", "property": "orbital make-up of the electronic states", "method": {"name": "r²SCAN, with Löwdin's projections of the states", "program": "our DFT code", "known_error": "In our tests on 61 crystals, our DFT code and VASP agreed within 0.05 eV on a centre and 1 point on a share nine times in ten, but another choice of orbitals often changes a share by 10 to 60% of itself, and typically moves a centre by 0.1 eV, or by 0.3 for an early metal's d and 0.7 for a metal's p."}, "notes": ["Our DFT code projects the states on free atoms' orbitals, made orthogonal by Löwdin's method, and our own script averages over energy, so counts and shares are approximate.", "A shell's centre is the mean energy of the middle 80% of its filled states, over all its element's atoms, and its marks are the means around their 10% and 90% points. Its count includes its share of the bonds, so a formally empty shell has one too.", "What a shell has below the lowest energy that is counted, as in the 2s bands of N, O and F, is left out, so its count can be short.", "Energies are from the valence-band top, and states are counted down to −12 eV. A shell may have gaps between its marks, so its centre is a mean and needn't be a level. Weight in a distant band can pull a mark far out, and the centre too.", "The shares of the highest filled and the lowest empty state are means over any states that are degenerate with them. Those within 0.3 eV can differ, since a flatter band nearby can outweigh that state.", "The rest of the states lies in shells that aren't named, such as most elements' outer s, or in no orbital, as between the atoms. Most metals' empty p shells aren't projected on, so their neighbours' counts and shares take in part of that weight.", "The d shell of La is wide enough to take in part of the neighbours' states, so its weight in the filled states can be too high.", "The f shell of La is empty in the free atom, so its count is mixed in from other states, and its weight in the filled states depends much on the projection.", "r²SCAN puts the empty f levels of La too low, so their share of the lowest empty states can be too high.", "The remaining notes are on the crystal's structure and ground state.", "The gap in r²SCAN is typically 20 to 30% too narrow, by our tests."], "structure": {"cell": {"a": 7.765, "b": 3.907, "c": 16.525}, "sites": [["La", "4c", 0.1159, 0.25, 0.0832], ["La", "4c", 0.1322, 0.25, 0.7433], ["Zr", "4c", 0.1236, 0.25, 0.4289], ["O", "4c", 0.2882, 0.25, 0.3323], ["O", "4c", 0.3516, 0.25, 0.4986], ["O", "4c", 0.3922, 0.25, 0.6738], ["O", "4c", 0.4059, 0.25, 0.9671], ["O", "4c", 0.413, 0.25, 0.1518]], "relaxed_in": "r²SCAN", "starting_structure": "a calculated one from the Alexandria database"}, "values": {"filled_shells": {"La 5d": {"electrons_per_atom": 1.1, "centre_eV": -1.95, "lower_mark_eV": -2.8, "upper_mark_eV": -0.7}, "La 4f": {"electrons_per_atom": 0.2, "centre_eV": -0.93, "lower_mark_eV": -2.2, "upper_mark_eV": -0.2}, "Zr 4d": {"electrons_per_atom": 1.8, "centre_eV": -2.65, "lower_mark_eV": -3.6, "upper_mark_eV": -1.4}, "O 2p": {"electrons_per_atom": 4.8, "centre_eV": -1.51, "lower_mark_eV": -3.0, "upper_mark_eV": -0.4}}, "shares_within_0.3_eV_of_the_valence_band_top_percent": {"O 2p": 90, "La 4f": 4, "La 5d": 2, "the rest": 4}, "shares_within_0.3_eV_of_the_conduction_band_bottom_percent": {"La 5d": 52, "Zr 4d": 16, "O 2p": 13, "La 4f": 8, "the rest": 11}, "shares_of_the_highest_filled_state_percent": {"O 2p": 87, "La 4f": 6, "La 5d": 1, "the rest": 6}, "shares_of_the_lowest_empty_state_percent": {"La 5d": 58, "Zr 4d": 19, "O 2p": 15, "La 4f": 5, "the rest": 4}}, "ground_state": {"method": "r²SCAN", "program": "our DFT code", "energy_above_hull_meV_per_atom": 20, "magnetic_order": "none"}, "run_times": {"this_property": ["Our DFT code, r²SCAN single point with density of states (32 atoms, 84 k-points, 392-point k-mesh for the density of states): 77 s on 16 vCPUs (AMD EPYC)."]}}